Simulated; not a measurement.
{"material": "amorphous SiO₂/largely crystalline HfO₂ with an oxide layer of 75% Mo and 25% Gd", "family": "dipole layers between amorphous silica and largely crystalline hafnia", "design": {"dopant": "Mo", "codopant": "Gd", "share": 25}, "added_cations_1e14_per_cm2": {"Gd": 1.81, "Mo": 5.44}, "method": "Learned potentials made this structure. NEP89 quenched the two films, and PET-MAD relaxed them, and then, with every mass set to 25 u, melted the middle of the stack at 5000 K, held it at 3200 K for 4.5 ps, cooled it to 1400 K in 9 ps and then to 100 K, and relaxed it. r²SCAN in VASP at 420 eV (PAW, Γ point, dipole correction) then relaxed it for up to 12 steps, towards 0.12 eV/Å. Atoms tagged 0 stayed where the potentials put them, and those tagged 2 moved as one body. A threshold shift is the vacuum step of a blank, which is the same stack with a layer of HfO₂, less this stack's. The learned potential is poor for open 4f shells, so it melted Y in place of Gd, and only the DFT relaxation tells the two apart. There Gd is trivalent, with its 4f electrons held in the core, so their levels are left out of the gap. Our DFT code has no PAW file of Eu, Gd or Yb with 4f in the core, so VASP calculated these cells. The undoped ones are our DFT code's.", "check_against_measurements": "This method missed its check: for six elements, differences between mean shifts were 0.32 V off, where 0.25 was allowed and predicting no change gives 0.44. That supports a large change's direction, and not its size. The other quantities are unchecked. Measured with Gd alone, in other stacks: about −0.35 V from a cap of unknown dose, though +0.11 V without the gate's silicon overlayer (Caraveo-Frescas et al., Applied Physics Letters, 2012). No measured shift was compared for Mo.", "limits": "There is no silicon channel, gate metal or fixed charge, and the layer was put at the interface by hand. The potentials have no explicit long-range electrostatics. PET-MAD's energies favour large dipoles more than r²SCAN's do, so it probably exaggerates differences between layers. The slab's free faces can set its gap. The melt's height is fixed by an assumed volume for each oxide, which the added thickness mostly repeats.", "note": "This is one small glass. Its step scatters from glass to glass by 0.6 to 1.2 V, depending on the layer, so only the mean of many is a prediction. A state's shares are of its weight inside VASP's PAW spheres, and another division would give other shares.", "zero_of_the_shifts": "The blank only adds HfO₂ to HfO₂, which should shift nothing, yet its vacuum step lies 0.26 ± 0.05 V from that of the stack with no layer, for an unknown cause. So the zero of these shifts is unsure by about that much, and those from the blank were mostly more negative than the measured ones.", "threshold_shift_of_all_cells_V": {"mean": -0.372, "standard_error": 0.076, "cells": 127, "mean_from_the_stack_with_no_layer": -0.111}, "r2SCAN": {"vacuum_step_hafnia_less_silica_eV": -0.34, "slab_gap_eV": 2.321, "highest_filled_state_shares": {"O": 0.95, "Si": 0.0, "Hf": 0.05, "Mo": 0.0, "Gd": 0.0}, "lowest_empty_state_shares": {"O": 0.27, "Si": 0.0, "Hf": 0.0, "Mo": 0.72, "Gd": 0.01}, "threshold_shift_V": -2.046, "largest_force_left_eV_per_angstrom": 1.198, "dopants": {"Gd": {"effective_coordination_number": 5.88, "oxygen_bond_angstrom": 2.297, "share_of_its_oxygens_on_Si": 0.15, "share_of_its_oxygens_on_Hf": 0.46}, "Mo": {"effective_coordination_number": 3.91, "oxygen_bond_angstrom": 1.778, "share_of_its_oxygens_on_Si": 0.2, "share_of_its_oxygens_on_Hf": 0.4}}, "Si_O_Si_bridges": 44, "oxygens_on_one_Si": 8, "O_O_bonds": 0}, "structure_from_the_learned_potentials": {"cell_angstrom": [10.5, 10.5, 31.0], "elements": "O Si Si Si O O O Si O O O Si Si O Si O Si Si Si O Si O O Si O O O Si Si O O O O O Si O O Si O O Si O O O O Si O O Si O O O O Si O Si O O O Si Si O O Si O O O O O O O O Hf O O Hf O O O O Hf O O Hf Hf O Hf O O O Hf O Hf O O O O O Hf O Hf O O O Hf O O Hf O O Hf Hf O O Hf O O O O Hf Hf O O O O Hf O Hf O O Hf O O O Hf O O O Hf O Hf O O Hf O Mo Gd O O O Mo Mo O O O Mo O O O O Gd O O O O O Mo O O O O Mo O", "tags": "11100011111001000110111001011001110001011000001100101011000001110010000121212211121221122211111221212111221211112122221122111122221211222222112111111111111111111111111111111", "positions_angstrom": [[8.441, 6.749, 12.838], [3.486, 3.531, 11.749], [6.306, 7.515, 9.473], [1.159, 3.825, 6.285], [6.919, 7.622, 6.301], [6.469, 1.469, 6.522], [10.236, 3.993, 10.119], [8.99, 3.66, 11.091], [0.087, 9.542, 15.693], [7.081, 0.297, 11.677], [4.108, 10.141, 11.601], [8.874, 3.632, 6.611], [10.361, 4.846, 8.786], [5.249, 2.465, 17.369], [3.841, 4.795, 6.089], [1.033, 4.197, 7.872], [7.846, 0.888, 7.2], [7.217, 1.106, 10.235], [4.752, 10.162, 10.091], [4.77, 3.497, 5.69], [7.369, 5.986, 11.961], [0.163, 0.628, 10.952], [2.949, 8.095, 12.99], [8.081, 8.376, 7.185], [1.217, 0.791, 8.522], [7.887, 4.798, 11.019], [1.856, 8.238, 7.703], [3.273, 7.575, 14.528], [0.846, 10.237, 9.758], [8.982, 2.022, 6.904], [10.392, 9.069, 9.154], [4.293, 2.242, 12.324], [5.587, 8.829, 10.016], [6.447, 5.327, 13.21], [2.26, 1.358, 7.419], [3.602, 4.779, 7.688], [3.718, 9.927, 8.912], [0.377, 0.452, 12.557], [2.317, 4.683, 5.497], [8.157, 2.347, 10.656], [0.69, 3.306, 13.058], [7.567, 8.204, 8.744], [1.594, 2.268, 6.27], [10.159, 4.002, 5.659], [4.715, 6.122, 5.767], [6.066, 3.047, 6.573], [3.899, 4.806, 12.672], [5.564, 1.08, 9.955], [0.318, 7.854, 8.178], [0.245, 6.421, 8.952], [1.909, 9.287, 10.631], [8.157, 9.908, 6.643], [1.819, 10.368, 12.954], [4.162, 3.597, 8.63], [0.317, 1.772, 13.45], [4.936, 5.249, 13.808], [7.372, 3.883, 6.049], [3.384, 2.216, 8.231], [7.768, 0.681, 8.785], [3.17, 9.232, 7.536], [5.41, 7.195, 6.777], [3.924, 3.858, 10.213], [6.46, 6.741, 10.868], [2.717, 9.394, 12.051], [5.585, 6.609, 8.292], [2.811, 0.039, 6.643], [1.121, 4.132, 14.33], [9.612, 7.793, 7.057], [8.996, 4.578, 7.933], [4.389, 8.449, 6.845], [5.712, 3.369, 8.145], [4.681, 6.75, 14.353], [4.158, 0.027, 25.075], [1.389, 7.032, 20.051], [5.63, 0.028, 23.69], [3.065, 0.095, 21.461], [2.866, 8.784, 25.447], [8.15, 7.026, 23.496], [4.745, 9.539, 18.375], [6.871, 10.39, 19.844], [0.422, 1.811, 20.323], [8.154, 3.527, 23.497], [7.012, 8.753, 21.849], [4.158, 3.527, 25.078], [6.742, 5.28, 23.981], [4.375, 7.013, 19.815], [0.479, 5.115, 20.151], [5.625, 7.028, 23.688], [0.059, 1.777, 25.498], [0.059, 8.778, 25.5], [1.199, 5.087, 16.056], [9.755, 3.424, 19.864], [8.352, 3.523, 21.384], [7.054, 1.781, 21.735], [1.792, 5.232, 21.798], [2.905, 0.028, 23.489], [5.306, 8.776, 25.503], [8.05, 8.577, 15.08], [9.41, 3.527, 25.078], [2.217, 6.582, 15.21], [1.492, 5.282, 23.976], [1.772, 1.807, 21.898], [1.737, 3.464, 19.902], [7.844, 4.05, 15.721], [1.495, 1.779, 23.974], [0.374, 7.03, 23.685], [2.887, 0.685, 17.041], [6.745, 1.777, 23.983], [4.255, 1.646, 21.101], [9.797, 0.172, 19.791], [5.747, 8.673, 20.09], [8.333, 6.941, 21.377], [5.63, 3.528, 23.691], [6.966, 5.312, 21.863], [1.494, 8.78, 23.973], [0.379, 0.029, 23.684], [0.057, 5.279, 25.5], [5.304, 5.279, 25.503], [9.501, 8.597, 21.148], [3.206, 3.517, 21.273], [9.408, 7.028, 25.077], [8.156, 0.021, 23.497], [4.264, 5.279, 21.65], [1.722, 8.854, 21.786], [4.43, 3.758, 19.613], [8.313, 0.014, 21.297], [2.903, 3.53, 23.493], [9.413, 0.025, 25.077], [8.116, 5.28, 25.451], [8.119, 1.78, 25.452], [0.614, 9.0, 19.919], [2.863, 5.284, 25.447], [3.566, 8.808, 15.555], [9.565, 5.277, 21.676], [6.744, 8.778, 23.981], [2.898, 7.037, 23.491], [0.378, 3.53, 23.685], [2.866, 1.78, 25.446], [4.155, 7.03, 25.076], [5.307, 1.777, 25.503], [3.005, 7.017, 21.32], [9.972, 6.212, 15.871], [8.116, 8.777, 25.453], [5.647, 5.336, 20.155], [8.545, 1.025, 15.406], [9.492, 6.754, 17.75], [5.92, 1.96, 19.633], [5.5, 5.292, 17.767], [4.256, 8.97, 21.386], [1.828, 0.188, 19.882], [5.803, 1.2, 12.832], [3.317, 9.571, 17.265], [9.66, 9.983, 13.083], [9.227, 6.226, 19.471], [7.845, 6.739, 17.147], [9.172, 9.884, 14.864], [6.802, 2.403, 13.46], [6.907, 7.054, 19.904], [2.018, 8.772, 18.098], [9.962, 8.392, 18.107], [8.018, 6.238, 14.904], [9.538, 1.742, 21.756], [5.475, 0.176, 14.131], [0.521, 5.509, 17.98], [1.885, 3.305, 11.929], [7.032, 3.784, 19.88], [4.64, 4.035, 16.95], [4.946, 4.255, 15.104], [8.029, 2.205, 17.891], [9.716, 3.758, 12.528], [2.868, 4.233, 16.992], [8.7, 2.665, 16.395], [10.348, 3.205, 16.604]]}, "structure_after_r2SCAN": {"cell_angstrom": [10.5, 10.5, 31.0], "elements": "O Si Si Si O O O Si O O O Si Si O Si O Si Si Si O Si O O Si O O O Si Si O O O O O Si O O Si O O Si O O O O Si O O Si O O O O Si O Si O O O Si Si O O Si O O O O O O O O Hf O O Hf O O O O Hf O O Hf Hf O Hf O O O Hf O Hf O O O O O Hf O Hf O O O Hf O O Hf O O Hf Hf O O Hf O O O O Hf Hf O O O O Hf O Hf O O Hf O O O Hf O O O Hf O Hf O O Hf O Mo Gd O O O Mo Mo O O O Mo O O O O Gd O O O O O Mo O O O O Mo O", "tags": "11100011111001000110111001011001110001011000001100101011000001110010000121212211121221122211111221212111221211112122221122111122221211222222112111111111111111111111111111111", "positions_angstrom": [[8.228, 7.037, 12.832], [3.474, 3.651, 11.753], [6.279, 7.548, 9.472], [1.159, 3.825, 6.285], [6.919, 7.622, 6.301], [6.469, 1.469, 6.522], [10.243, 4.001, 10.117], [8.958, 3.752, 11.067], [0.101, 9.769, 15.6], [7.049, 0.44, 11.644], [4.102, 10.25, 11.559], [8.874, 3.632, 6.611], [10.361, 4.846, 8.786], [5.218, 2.704, 17.229], [3.841, 4.795, 6.089], [1.033, 4.197, 7.872], [7.846, 0.888, 7.2], [7.176, 1.212, 10.19], [4.765, 10.23, 10.064], [4.77, 3.497, 5.69], [7.288, 6.1, 11.962], [0.19, 0.704, 10.928], [3.05, 8.165, 12.904], [8.081, 8.376, 7.185], [1.217, 0.791, 8.522], [8.019, 5.021, 11.021], [1.856, 8.238, 7.703], [3.366, 7.703, 14.458], [0.831, 10.257, 9.755], [8.982, 2.022, 6.904], [10.392, 9.069, 9.154], [4.294, 2.358, 12.314], [5.641, 8.921, 9.995], [6.422, 5.322, 13.159], [2.26, 1.358, 7.419], [3.602, 4.779, 7.688], [3.718, 9.927, 8.912], [0.401, 0.547, 12.541], [2.317, 4.683, 5.497], [8.017, 2.536, 10.559], [0.677, 3.401, 13.036], [7.567, 8.204, 8.744], [1.594, 2.268, 6.27], [10.159, 4.002, 5.659], [4.715, 6.122, 5.767], [6.066, 3.047, 6.573], [3.88, 4.926, 12.665], [5.54, 1.158, 9.875], [0.318, 7.854, 8.178], [0.245, 6.421, 8.952], [1.91, 9.323, 10.603], [8.157, 9.908, 6.643], [1.804, 10.373, 12.926], [4.162, 3.597, 8.63], [0.443, 1.85, 13.463], [4.926, 5.323, 13.831], [7.372, 3.883, 6.049], [3.384, 2.216, 8.231], [7.768, 0.681, 8.785], [3.17, 9.232, 7.536], [5.41, 7.195, 6.777], [3.915, 3.908, 10.199], [6.298, 6.73, 10.848], [2.737, 9.454, 12.006], [5.585, 6.609, 8.292], [2.811, 0.039, 6.643], [1.015, 4.327, 14.261], [9.612, 7.793, 7.057], [8.996, 4.578, 7.933], [4.389, 8.449, 6.845], [5.712, 3.369, 8.145], [4.78, 6.886, 14.296], [4.15, 0.418, 24.806], [1.362, 7.418, 19.846], [5.623, 0.419, 23.421], [3.033, 0.505, 21.199], [2.858, 9.175, 25.178], [8.143, 7.417, 23.227], [4.749, 10.002, 18.171], [6.904, 10.728, 19.609], [0.368, 2.208, 20.085], [8.146, 3.918, 23.228], [6.989, 9.129, 21.597], [4.151, 3.918, 24.809], [6.735, 5.671, 23.713], [4.346, 7.439, 19.573], [0.44, 5.506, 19.963], [5.618, 7.419, 23.419], [0.052, 2.168, 25.229], [0.051, 9.169, 25.232], [1.135, 5.349, 15.944], [9.708, 3.832, 19.65], [8.3, 3.912, 21.138], [7.036, 2.15, 21.478], [1.785, 5.625, 21.559], [2.897, 0.419, 23.22], [5.298, 9.167, 25.234], [8.005, 8.898, 15.055], [9.402, 3.918, 24.809], [2.242, 6.763, 15.097], [1.484, 5.673, 23.707], [1.74, 2.204, 21.642], [1.686, 3.858, 19.68], [7.805, 4.324, 15.707], [1.488, 2.17, 23.706], [0.367, 7.421, 23.416], [2.858, 1.0, 16.681], [6.738, 2.168, 23.714], [4.187, 2.09, 20.796], [9.776, 0.555, 19.57], [5.736, 9.062, 19.857], [8.302, 7.326, 21.148], [5.622, 3.919, 23.422], [6.94, 5.71, 21.587], [1.487, 9.171, 23.705], [0.372, 0.42, 23.416], [0.049, 5.67, 25.232], [5.296, 5.67, 25.235], [9.478, 8.981, 20.912], [3.144, 3.899, 21.023], [9.4, 7.419, 24.809], [8.149, 0.412, 23.228], [4.244, 5.606, 21.284], [1.723, 9.259, 21.524], [4.295, 4.187, 19.133], [8.316, 0.385, 21.066], [2.895, 3.921, 23.225], [9.405, 0.416, 24.808], [8.109, 5.671, 25.182], [8.111, 2.171, 25.184], [0.592, 9.397, 19.7], [2.855, 5.674, 25.178], [3.644, 8.959, 15.455], [9.534, 5.659, 21.467], [6.736, 9.169, 23.712], [2.891, 7.428, 23.223], [0.37, 3.921, 23.416], [2.859, 2.171, 25.178], [4.148, 7.42, 24.807], [5.299, 2.168, 25.235], [2.981, 7.408, 21.065], [9.891, 6.502, 15.722], [8.109, 9.168, 25.185], [5.64, 5.746, 19.828], [8.593, 1.336, 15.357], [9.493, 7.134, 17.579], [5.907, 2.245, 19.356], [5.524, 5.709, 17.545], [4.238, 9.413, 21.107], [1.787, 0.594, 19.638], [5.787, 1.316, 12.842], [3.325, 9.924, 17.054], [9.616, 10.16, 13.03], [9.202, 6.613, 19.296], [7.814, 7.162, 17.077], [9.162, 10.164, 14.828], [6.799, 2.513, 13.469], [6.875, 7.433, 19.668], [2.043, 9.154, 17.937], [9.969, 8.78, 17.931], [7.793, 6.529, 14.923], [9.503, 2.134, 21.506], [5.451, 0.313, 14.156], [0.502, 5.877, 17.824], [1.873, 3.424, 11.908], [6.931, 4.149, 19.659], [4.54, 4.304, 17.116], [4.862, 4.444, 15.166], [8.023, 2.454, 17.873], [9.661, 3.701, 12.506], [2.757, 4.505, 16.851], [8.676, 2.956, 16.374], [10.324, 3.5, 16.584]]}, "run_times": ["melt and quench of 2 cells with the learned potential PET-MAD, 64 runs (173 atoms): 2,677 to 6,083 s each on 4 vCPUs (AMD EPYC, Intel Xeon).", "r²SCAN relaxation in VASP, 128 runs (173 atoms): 1,698 to 10,120 s each on 16 vCPUs (AMD EPYC, Intel Xeon).", "HSE06 single point in VASP, 4 runs (173 atoms): 1,449 to 2,208 s each on 16 vCPUs (AMD EPYC, Intel Xeon)."]}